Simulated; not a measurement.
{"material": "amorphous As₃₉Si₂₉Te₃₂", "family": "infrared chalcogenide glasses", "design": {"base": "Te", "second": "Si", "second_percent": 29, "third": "As", "third_percent": 39, "fourth": null, "fourth_percent": 0}, "nominal_atomic_percent": {"As": 39.0, "Si": 29.0, "Te": 32.0}, "method": "A learned potential (a NEP) cooled 6 melts of about 100 atoms (starting temperature 1200 K) at 0.7 K/ps, under 0.3 GPa, and another, PET-MAD, annealed them. r²SCAN+rVV10 then relaxed each glass's atoms and volume at 0 K. The melts were cooled under a load, which was chosen to bring six trial glasses near their measured densities. So fast a quench leaves more disorder than a real glass has, and the composition may really crystallise or unmix. VASP then calculated the cells in r²SCAN+rVV10 at one k-point, without spin. A cell counts as relaxed if no force is over 0.15 eV/Å. A learned potential proposes how the ions follow a strain or a field, and directions in which it slides are pinned. That can leave one cell's modulus a fifth too high. The moduli are Voigt's averages, an upper bound. Neighbours are counted within 0.4 Å of the sum of their covalent radii but not across four-membered rings, and their means are over the atoms. The mean bond length averages each kind of bond's median. The formation energy is from the elements' crystals and molecules, whose runs had their own cutoff and k-meshes, with no correction. The electrons' responses are plain r²SCAN's. The spectrum is of independent electrons on a finer mesh, with the empty bands raised by HSE06's shift. Tauc's line is fitted where α is 100,000 to 400,000 per cm. The index is at 1550 nm, from that spectrum alone. The index leaves out the defects' absorption, below the Tauc gap or under 0.25 eV in r²SCAN. A nearly gapless cell's index can be a fifth from the others'.", "check_against_measurements": {"summary": "Against measurements on chalcogenide films and glasses, this method's mean error, and its root-mean-square error in a change, were: density 3% low and 4% (32 cases, and 1 with no value); Young's modulus 14% low and 20% (32 cases); index 7% high and 11% (18 cases); dielectric constant κ 4% high and 24% (8 cases, and 2 with no value); Tauc gap 22% low and 29% (27 cases). Over amorphous materials of all sorts, they were 1% high and 2% for 50 bond lengths, and 1% high and 13% for 53 coordination numbers. Between like materials the Tauc gap did no better than predicting no change. There were too few cases to judge dielectric constant κ. No formation energy or thermal conductivity was compared.", "properties": {"density": {"bar": "met", "least_change_taken_as_resolved": "10%"}, "Young's modulus": {"bar": "missed, with an error in a change of 20%, against a bar of 13% and 44% for predicting no change", "least_change_taken_as_resolved": "22%"}, "refractive index": {"bar": "missed, with an error in a change of 11%, against a bar of 3.5% and 22% for predicting no change", "least_change_taken_as_resolved": "13%"}, "mean bond length": {"bar": "missed, with an error in a change of 2.7% among films, against a bar of 2% and 22% for predicting no change", "least_change_taken_as_resolved": "4%"}, "mean coordination number": {"bar": "missed, with an error in a change of 13% (15% among films), against a bar of 10% and 69% for predicting no change", "least_change_taken_as_resolved": "17%"}}, "failed": {"Tauc gap, between like materials": "an error in a change of 29%, against a bar of 9% and 24% for predicting no change"}}, "remarks": ["Tauc's line is fitted to the cells' mean r²SCAN spectrum of independent electrons, raised by that much, where α is 100,000 to 400,000 cm⁻¹."], "density_g_per_cm3": {"mean": 4.394, "standard_error": 0.045, "cells": 6}, "youngs_modulus_gpa": {"mean": 27.755, "standard_error": 1.611, "cells": 6}, "refractive_index": {"mean": 3.444, "standard_error": 0.097, "cells": 4}, "static_dielectric_constant": {"mean": 12.849, "standard_error": 0.726, "cells": 4}, "tauc_gap_ev": {"mean": 0.981, "standard_error": 0.11, "cells": 4}, "mean_coordination": {"mean": 2.993, "standard_error": 0.006, "cells": 6}, "mean_bond_length_angstrom": {"mean": 2.49, "standard_error": 0.003, "cells": 6}, "formation_energy_ev_per_atom": {"mean": 0.051, "standard_error": 0.004, "cells": 6}, "reuss_lower_bound_on_youngs_modulus_gpa": 25.801, "neighbours": {"As": {"As": {"number": 0.957, "median_distance_angstrom": 2.495}, "Si": {"number": 1.551, "median_distance_angstrom": 2.396}, "Te": {"number": 0.487, "median_distance_angstrom": 2.654}}, "Si": {"As": {"number": 2.086, "median_distance_angstrom": 2.396}, "Si": {"number": 0.517, "median_distance_angstrom": 2.367}, "Te": {"number": 1.397, "median_distance_angstrom": 2.542}}, "Te": {"As": {"number": 0.594, "median_distance_angstrom": 2.654}, "Si": {"number": 1.266, "median_distance_angstrom": 2.542}, "Te": {"number": 0.219, "median_distance_angstrom": 2.877}}}, "spectrum": {"note": "Near and below the gap it includes the defect states that so fast a quench leaves.", "photon_energy_ev": [0.5, 1.0, 1.5, 2.0, 2.5, 3.0, 3.5, 4.0], "epsilon_2": [0.022, 1.335, 3.265, 5.788, 8.069, 9.798, 10.924, 12.159]}, "notes_on_the_results": {"remarks": ["HSE06's highest filled and lowest empty levels at Γ, which may be a defect's, lie 1.17, 0.97, 0.67, 0.94 eV apart in the cells. It puts the six levels on each side of the gap 0.38 eV further apart, on average, than r²SCAN does.", "The cells' own indices are 3.250, 3.557, 3.650, 3.302, and those cells' mean density is 4.347 g/cm³."]}, "run_times": ["melt and quench on a learned NEP in LAMMPS, and an anneal on PET-MAD-S 1.6, 6 runs (97 to 103 atoms): 677 to 1,319 s each on 4 vCPUs (AMD EPYC, Intel Xeon).", "r²SCAN+rVV10 relaxation in VASP, 6 runs (97 to 103 atoms): 305 to 1,207 s each on 16 vCPUs (AMD EPYC, Intel Xeon).", "r²SCAN response to a field in VASP, 4 runs (97 to 103 atoms): 1,590 to 3,509 s each on 16 vCPUs (AMD EPYC, Intel Xeon).", "r²SCAN+rVV10 force constants in VASP, 4 runs (97 to 103 atoms): 639 to 977 s each on 16 vCPUs (AMD EPYC).", "r²SCAN+rVV10 elastic constants in VASP, 6 runs (97 to 103 atoms): 695 to 2,037 s each on 16 vCPUs (AMD EPYC).", "HSE06 levels in VASP, 4 runs (97 to 103 atoms): 140 to 299 s each on 16 vCPUs (AMD EPYC).", "r²SCAN optical spectrum in VASP, 4 runs (97 to 103 atoms): 377 to 883 s each on 16 vCPUs (AMD EPYC, Intel Xeon)."]}